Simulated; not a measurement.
{"material": "P6₃/mmc Zr(0001) on Pm-3m FeNi₃(111)", "family": "joints between two conductors", "design": {"substrate": "FeNi3", "film": "Zr", "fit": 1}, "method": "One abrupt interface between two stoichiometric slabs in vacuum, at 0 K, with the film strained to the substrate. Indices are on the axes of each space group's standard setting. Each crystal was relaxed beforehand in r²SCAN+rVV10 in VASP. The learned potential PET-MAD ranked its faces and endings, and with D3 chose the arrangement, and but for magnetic metals and some other magnets set the film's thinning and inner displacements and each slab's far face, which DFT holds as they are. r²SCAN+rVV10 in our DFT code (PAW, 480 eV, dipole correction) relaxed up to 6 Å on each side of the interface, and the same atoms of each slab alone, for up to three pairs of endings. The values are those of the pair with the highest work of separation less the cost of its two cuts, which is the potential's less what the bare slabs gain in DFT.", "check_against_measurements": {"summary": "The works were compared with published values for 30 pairs. The 6 pairs of solid elements, whose values rest on estimated surface energies, were 0.27 J/m² off (root mean square), but the 24 of a metal on a carbide, nitride or boride, mostly measured as liquid drops and then raised by 28% (the median by which the solid metals' calculated surface energies exceed their liquids' measured surface tensions), were 1.3 J/m² too high on average, and their differences hardly beat predicting none (1.15 against 1.26 J/m²). The work functions of 41 faces, nearly all of elements, were 0.31 eV off, and 0.11 eV too low on average. Works between other compounds, and the distance, are unchecked. About a fifth of the library was added after this comparison: most of its magnets, ordered alloys and semimetals, every crystal of over 24 atoms, and those with Pr, Nd or a noble gas.", "properties": {"work of separation": {"bar": "missed, with an error in a change of 1.18 J/m², against a bar of 0.45 and 1.44 for predicting no change", "least_change_taken_as_resolved": "1.45 J/m²"}, "contact potential": {"bar": "missed, with an error in a change of 0.41 eV, against a bar of 0.30 and 0.82 for predicting no change", "least_change_taken_as_resolved": "0.45 eV"}}}, "warnings": ["Nothing tests how far the two crystals would react in time, or whether this interface could be grown. Other faces, endings or oxygen contents can give very different values."], "substrate": {"formula": "FeNi3", "space_group": "Pm-3m", "lattice_lengths_A": [3.505, 3.505, 3.505], "face": "(111)", "cells_in_the_ending": 1, "outer_planes_before_relaxing": "FeNi₃, FeNi₃ at 2.0 Å", "on_the_relaxed_bare_face": "each element's outermost atom lies at a depth of 0.0 Å for Fe and 0.0 Å for Ni", "bare_work_function_eV": 5.13}, "film": {"formula": "Zr", "space_group": "P6_3/mmc", "lattice_lengths_A": [3.236, 3.236, 5.14], "face": "(0001)", "cells_in_the_ending": 1, "outer_planes_before_relaxing": "Zr, Zr at 2.6 Å", "note": "The lattice lengths are the unstrained crystal's, and the bare levels the strained film's.", "bare_work_function_eV": 4.38}, "fit": "7 cells of Zr(0001) on 3 of FeNi₃(111), with [1-540] along [1-21], in 63.8 Å² and 107 atoms; the film is strained by +0.3% and +0.3% in the plane and −0.1% along its normal", "values": {"work_of_separation_J_per_m2": 4.51, "shortest_distance_across_A": 2.45, "contact_potential_eV": -0.75}, "standard_errors": {}, "definitions": {"work_of_separation_J_per_m2": "The energy to part the interface into two relaxed slabs, with the film still strained.", "shortest_distance_across_A": "The shortest distance between an atom of the substrate and one of the film.", "contact_potential_eV": "The film's work function less the substrate's, on the bare faces that join."}, "search": ["the learned potential PET-MAD, with D3's dispersion, relaxed 32 placings, and has a work of separation of 4.84 J/m² for this one", "FeNi₃ ends, before relaxing and in one cell of its face, in FeNi₃, FeNi₃ at 2.0 Å", "Zr ends, before relaxing and in one cell of its face, in Zr, Zr at 2.6 Å", "the potential has no spin, and was given Cr in place of Fe", "in the search, ferromagnetic FeNi₃ kept its bulk's structure throughout"], "other_endings": [], "bonding": "shortest distance across 2.45 Å (Zr–Ni, the film's atom first); contacts within 1.17 times their covalent radii and 0.7 Å of both atoms' shortest: Zr–Ni 31.3 per nm² at 2.45–3.30 Å, Zr–Fe 7.8 per nm² at 2.63–3.13 Å", "structure": {"cell_A": [[0.0, 8.584, 0.0], [-7.434, -4.292, 0.0], [0.0, 0.0, 35.84]], "symbols": "Fe Ni Ni Ni Fe Ni Ni Ni Fe Ni Ni Ni Fe Ni Ni Ni Fe Ni Ni Ni Fe Ni Ni Ni Fe Ni Ni Ni Fe Ni Ni Ni Fe Ni Ni Ni Fe Ni Ni Ni Fe Ni Ni Ni Fe Ni Ni Ni Fe Ni Ni Ni Fe Ni Ni Ni Fe Ni Ni Ni Fe Ni Ni Ni Fe Ni Ni Ni Fe Ni Ni Ni Zr Zr Zr Zr Zr Zr Zr Zr Zr Zr Zr Zr Zr Zr Zr Zr Zr Zr Zr Zr Zr Zr Zr Zr Zr Zr Zr Zr Zr Zr Zr Zr Zr Zr Zr", "substrate_atoms": 72, "positions_from_the_learned_potential_A": [[-2.48, 1.43, 6.64], [-6.2, 3.58, 6.64], [-4.96, 1.43, 6.64], [-3.72, 3.58, 6.64], [-4.96, 2.86, 8.67], [-1.24, 0.72, 8.67], [-2.48, 2.86, 8.67], [-3.72, 0.72, 8.67], [-4.96, 0.0, 10.69], [-3.72, 2.15, 10.69], [-2.48, 0.0, 10.69], [-6.2, 2.15, 10.69], [-2.48, 1.43, 12.72], [-6.2, 3.58, 12.72], [-4.96, 1.43, 12.72], [-3.72, 3.58, 12.72], [-4.96, 2.86, 14.74], [-1.24, 0.72, 14.74], [-2.48, 2.86, 14.74], [-3.72, 0.72, 14.74], [-4.96, 0.0, 16.76], [-3.72, 2.15, 16.76], [-4.96, 4.29, 16.76], [-6.2, 2.15, 16.76], [-4.96, -2.86, 6.64], [-1.24, 3.58, 6.64], [-0.0, 1.43, 6.64], [-6.2, -0.72, 6.64], [-7.43, -1.43, 8.67], [-3.72, 5.01, 8.67], [-4.96, -1.43, 8.67], [-6.2, -3.58, 8.67], [0.0, 0.0, 10.69], [-6.2, -2.15, 10.69], [-4.96, 4.29, 10.69], [-1.24, 2.15, 10.69], [-4.96, -2.86, 12.72], [-1.24, 3.58, 12.72], [-0.0, 1.43, 12.72], [-6.2, -0.72, 12.72], [-0.0, 2.86, 14.74], [-3.72, 5.01, 14.74], [-4.96, -1.43, 14.74], [-6.2, -3.58, 14.74], [0.0, 0.0, 16.76], [-6.2, -2.15, 16.76], [0.0, 4.29, 16.76], [-1.24, 2.15, 16.76], [-0.0, 5.72, 6.64], [-3.72, -0.72, 6.64], [-2.48, 5.72, 6.64], [-1.24, -0.72, 6.64], [-2.48, 7.15, 8.67], [-6.2, 0.72, 8.67], [-7.43, 2.86, 8.67], [-1.24, 5.01, 8.67], [-2.48, 4.29, 10.69], [-1.24, 6.44, 10.69], [0.0, 4.29, 10.69], [-3.72, -2.15, 10.69], [0.0, 5.72, 12.72], [-3.72, -0.72, 12.72], [-2.48, 5.72, 12.72], [-1.24, -0.72, 12.72], [-2.48, 7.15, 14.74], [-6.2, 0.72, 14.74], [-0.0, 7.15, 14.74], [-1.24, 5.01, 14.74], [-2.48, 4.29, 16.76], [-1.24, 6.44, 16.76], [-2.48, 0.0, 16.76], [-3.72, -2.15, 16.76], [-1.82, 5.0, 29.2], [-0.03, 5.61, 26.77], [-1.8, 5.0, 24.17], [-0.03, 5.61, 21.6], [-1.8, 5.01, 19.03], [-3.94, 2.55, 29.2], [-2.16, 3.16, 26.77], [-3.93, 2.55, 24.17], [-2.15, 3.16, 21.62], [-3.96, 2.61, 19.06], [-0.75, 1.93, 29.2], [-6.41, -1.75, 26.77], [-0.74, 1.94, 24.17], [-6.39, -1.74, 21.6], [-0.69, 1.91, 19.06], [-6.06, 0.09, 29.2], [-4.28, 0.71, 26.77], [-6.05, 0.1, 24.17], [-4.28, 0.72, 21.62], [-6.04, 0.1, 19.03], [-2.88, -0.52, 29.2], [-1.1, 0.09, 26.77], [-2.86, -0.52, 24.17], [-1.1, 0.09, 21.63], [-2.9, -0.55, 19.05], [-7.13, 3.16, 29.2], [-5.34, 3.77, 26.77], [-7.11, 3.16, 24.17], [-5.36, 3.78, 21.6], [-7.12, 3.19, 19.03], [-5.0, 5.61, 29.2], [-3.22, 6.22, 26.77], [-4.99, 5.62, 24.17], [-3.22, 6.21, 21.6], [-4.99, 5.62, 19.03]], "relaxed_positions_A": [[-2.48, 1.43, 6.64], [-6.2, 3.58, 6.64], [-4.96, 1.43, 6.64], [-3.72, 3.58, 6.64], [-4.96, 2.86, 8.67], [-1.24, 0.72, 8.67], [-2.48, 2.86, 8.67], [-3.72, 0.72, 8.67], [-4.96, 0.0, 10.69], [-3.72, 2.15, 10.69], [-2.48, 0.0, 10.69], [-6.2, 2.15, 10.69], [-2.48, 1.43, 12.68], [-6.21, 3.58, 12.72], [-4.97, 1.43, 12.71], [-3.73, 3.59, 12.7], [-4.99, 2.86, 14.75], [-1.23, 0.73, 14.66], [-2.5, 2.88, 14.65], [-3.73, 0.7, 14.65], [-4.91, -0.0, 16.74], [-3.72, 2.12, 16.61], [-5.01, 4.27, 16.82], [-6.18, 2.1, 16.86], [-4.96, -2.86, 6.64], [-1.24, 3.58, 6.64], [0.0, 1.43, 6.64], [-6.2, -0.72, 6.64], [-7.43, -1.43, 8.67], [-3.72, 5.01, 8.67], [-4.96, -1.43, 8.67], [-6.2, -3.58, 8.67], [0.0, 0.0, 10.69], [-6.2, -2.15, 10.69], [-4.96, 4.29, 10.69], [-1.24, 2.15, 10.69], [-4.96, -2.86, 12.72], [-1.24, 3.59, 12.71], [0.0, 1.44, 12.7], [-6.2, -0.71, 12.72], [-0.0, 2.89, 14.77], [-3.74, 5.01, 14.74], [-4.96, -1.44, 14.75], [-6.2, -3.56, 14.75], [-0.03, 0.06, 16.75], [-6.22, -2.11, 16.84], [-0.07, 4.3, 16.86], [-1.3, 2.16, 16.64], [0.0, 5.72, 6.64], [-3.72, -0.72, 6.64], [-2.48, 5.72, 6.64], [-1.24, -0.72, 6.64], [-2.48, 7.15, 8.67], [-6.2, 0.72, 8.67], [-7.43, 2.86, 8.67], [-1.24, 5.01, 8.67], [-2.48, 4.29, 10.69], [-1.24, 6.44, 10.69], [0.0, 4.29, 10.69], [-3.72, -2.15, 10.69], [-0.01, 5.73, 12.73], [-3.72, -0.73, 12.7], [-2.48, 5.72, 12.72], [-1.24, -0.72, 12.71], [-2.47, 7.14, 14.78], [-6.21, 0.71, 14.76], [-0.0, 7.15, 14.76], [-1.25, 5.02, 14.76], [-2.54, 4.25, 16.74], [-1.23, 6.48, 16.87], [-2.47, 0.06, 16.67], [-3.71, -2.16, 16.84], [-1.81, 5.0, 29.2], [-0.03, 5.61, 26.77], [-1.8, 5.0, 24.17], [-0.04, 5.64, 21.63], [-1.79, 5.04, 19.13], [-3.93, 2.54, 29.2], [-2.15, 3.15, 26.77], [-3.92, 2.55, 24.17], [-2.17, 3.18, 21.59], [-3.97, 2.56, 19.01], [-0.75, 1.93, 29.2], [-6.4, -1.75, 26.77], [-0.73, 1.93, 24.17], [-6.43, -1.74, 21.6], [-0.73, 1.97, 19.03], [-6.06, 0.09, 29.2], [-4.28, 0.7, 26.77], [-6.04, 0.09, 24.17], [-4.28, 0.73, 21.58], [-6.08, 0.11, 19.12], [-2.87, -0.52, 29.2], [-1.09, 0.09, 26.77], [-2.86, -0.52, 24.17], [-1.1, 0.13, 21.59], [-2.85, -0.55, 19.03], [-7.12, 3.16, 29.2], [-5.34, 3.77, 26.77], [-7.11, 3.16, 24.17], [-5.32, 3.79, 21.59], [-7.1, 3.16, 19.12], [-5.0, 5.61, 29.2], [-3.21, 6.22, 26.77], [-4.98, 5.61, 24.17], [-3.23, 6.28, 21.6], [-4.99, 5.63, 19.06]], "largest_force_eV_per_A": 0.019}, "run_times": ["structure search with the learned potential PET-MAD and D3 (107 atoms): 124 s on 16 vCPUs (AMD EPYC).", "r²SCAN+rVV10 relaxation of a slab in our DFT code, 3 runs (35 to 107 atoms): 31 to 3,093 s each on 16 vCPUs (AMD EPYC, Intel Xeon).", "r²SCAN+rVV10 single point of a slab in our DFT code (107 atoms): 5,049 s on 60 vCPUs (AMD EPYC).", "r²SCAN+rVV10 single point of a slab in our DFT code, 2 runs (35 to 72 atoms): 23 to 214 s each on 16 vCPUs (AMD EPYC).", "r²SCAN+rVV10 single point of a slab in our DFT code, with no result as it stopped with an error, 2 runs: 1,501 to 2,171 s each on 16 vCPUs (AMD EPYC, Intel Xeon)."]}